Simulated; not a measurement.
{"formula": "La2RhGe3", "space_group": "Fmmm", "property": "plasma frequency and Fermi velocity", "method": {"name": "r²SCAN", "program": "The DFT code and BoltzTraP2 26.3.1", "known_error": "In our tests on 28 metals, its plasma frequencies missed the measured ones by 13% in the median and were mostly too high, most of all in the magnets Fe and FeSn, at 1.7 and 2.6 times the measured."}, "notes": ["BoltzTraP2 interpolated the bands from 942 irreducible k-points. The sums over the Fermi surface are at 300 K, without spin–orbit coupling. The plasma frequency is Drude's, unscreened. All electrons are taken to have one mean free path λ, which isn't calculated. Correlations that make electrons heavier are left out."], "values": {"plasma_frequency_eV": 1.6, "rms_fermi_velocity_1e5_m_per_s": 2.87, "resistivity_times_mean_free_path_1e-16_ohm_m2": 63.0, "lowest_plasma_frequency_eV": 1.58, "highest_plasma_frequency_eV": 1.62, "resistivity_times_mean_free_path_along_best_axis_1e-16_ohm_m2": 61.0, "resistivity_times_mean_free_path_along_worst_axis_1e-16_ohm_m2": 66.6}, "structure": {"cell": {"a": 8.668, "b": 8.582, "c": 14.79}, "sites": [["La", "8f", 0.25, 0.25, 0.25], ["La", "8g", 0.2464, 0, 0], ["Rh", "8i", 0, 0, 0.1657], ["Ge", "8i", 0, 0, 0.3313], ["Ge", "16m", 0, 0.2484, 0.0845]], "relaxed_in": "r²SCAN", "starting_structure": "a calculated one from the Alexandria database"}, "ground_state": {"method": "r²SCAN", "program": "dft", "energy_above_hull_meV_per_atom": 0, "magnetic_order": "none"}, "notes_on_the_results": {"notes": ["The plasma frequency is 1.62 eV along a, 1.60 along c and 1.58 along b, with a root mean square of 1.60. On their own k-mesh, these sums have 0.27 states per eV and atom at the Fermi level.", "The resistivity times λ is 61.0 × 10⁻¹⁶ Ω m² along a, 61.5 along b and 66.6 along c, with a harmonic mean of 63.0."]}, "run_times": {"this_property": ["r²SCAN single point with band energies, 7 runs (12 atoms, 192 k-points): from 13 s (bands at 54 k-points) to 54 s (bands at 942 k-points) on 16 vCPUs (AMD EPYC), summing to 3.8 min.", "BoltzTraP2, band interpolation and Boltzmann transport, 4 runs (12 atoms, 6 bands): from 2 s (54 irreducible k-points) to 6 s (942 irreducible k-points) on 4 vCPUs (AMD EPYC), summing to 14 s.", "Together these used 62 vCPU-minutes."]}}